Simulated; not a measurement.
{"formula": "BaPd6Si4", "space_group": "P-6m2", "property": "Bader charges", "method": {"name": "r²SCAN, with Bader's analysis of the density", "program": "our DFT code", "known_error": "In our tests on over 100 crystals, our DFT code's and VASP's mean charges of an element differed by 0.01 e in the median, and by about 0.3 e at most, in perchlorates, where our DFT code's match a calculation with all the electrons."}, "notes": ["Sites are numbered by element in the order of the structure's list, and are given only where an element's atoms differ by 0.05 e or more.", "A Bader charge is not an oxidation state: in a salt it's usually smaller, and in an alloy it also counts how the atoms share the space.", "Our own script averages the atoms' charges, and gives any maximum of the density on a bond between two like atoms of a non-metal or metalloid to those atoms.", "Electrons between the atoms, as in an electride, count as an atom's unless the density has a maximum there."], "values": {"mean_charges_e": {"Ba": 1.23, "Pd": -0.46, "Si": 0.38}, "charges_of_unlike_sites_e": {"Si1": 0.67, "Si2": 0.28}, "mean_basin_volumes_Å3": {"Ba": 21.9, "Pd": 17.2, "Si": 13.3}}, "structure": {"cell": {"a": 7.107, "c": 4.081}, "sites": [["Ba", "1a", 0, 0, 0], ["Pd", "3j", 0.5327, 0.4673, 0], ["Pd", "3k", 0.2031, 0.7969, 0.5], ["Si", "1c", "1/3", "2/3", 0], ["Si", "3k", 0.792, 0.208, 0.5]], "relaxed_in": "r²SCAN", "starting_structure": "a calculated one from the Alexandria database"}, "ground_state": {"method": "r²SCAN", "program": "our DFT code", "energy_above_hull_meV_per_atom": 69, "magnetic_order": "none"}, "run_times": {"this_property": ["Our DFT code, r²SCAN single point with Bader charges (11 atoms, 588 k-points): 54 s on 4 vCPUs (Intel Xeon)."]}}